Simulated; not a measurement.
{"formula": "Hf6FeZn2", "space_group": "P-62m", "property": "plasma frequency and Fermi velocity", "method": {"name": "r²SCAN", "program": "The DFT code and BoltzTraP2 26.3.1", "known_error": "In our tests on 28 metals, its plasma frequencies missed the measured ones by 13% in the median and were mostly too high, most of all in the magnets Fe and FeSn, at 1.7 and 2.6 times the measured."}, "notes": ["BoltzTraP2 interpolated the bands from 728 irreducible k-points. The sums over the Fermi surface are at 300 K, without spin–orbit coupling. The plasma frequency is Drude's, unscreened. All electrons are taken to have one mean free path λ, which isn't calculated. Correlations that make electrons heavier are left out.", "These are the figures of the magnetic order that is given, and can change much with that order.", "The remaining notes are on the crystal's structure and ground state.", "r²SCAN puts the magnetic metals Cr, Fe and Co too low in energy beside many of their compounds, so one that has been made can seem unstable, most of all where that element is among its competing phases.", "r²SCAN can give a metal moments that are too large, or that the real one lacks, and can choose the wrong order."], "structure": {"cell": {"a": 7.734, "c": 3.321}, "sites": [["Hf", "3f", 0.3948, 0, 0], ["Hf", "3g", 0.7474, 0, 0.5], ["Fe", "1a", 0, 0, 0], ["Zn", "2d", "1/3", "2/3", 0.5]], "relaxed_in": "r²SCAN", "starting_structure": "a calculated one from the Alexandria database"}, "values": {"plasma_frequency_eV": 2.86, "rms_fermi_velocity_1e5_m_per_s": 2.38, "resistivity_times_mean_free_path_1e-16_ohm_m2": 16.4, "lowest_plasma_frequency_eV": 1.82, "highest_plasma_frequency_eV": 4.22, "resistivity_times_mean_free_path_along_best_axis_1e-16_ohm_m2": 8.93, "resistivity_times_mean_free_path_along_worst_axis_1e-16_ohm_m2": 28.4}, "ground_state": {"method": "r²SCAN", "program": "dft", "energy_above_hull_meV_per_atom": 74, "magnetic_order": "antiferromagnetic"}, "notes_on_the_results": {"notes": ["The plasma frequency is 1.82 eV in the ab plane and 4.22 along c, with a root mean square of 2.86. On their own k-mesh, these sums have 1.06 states per eV and atom at the Fermi level.", "The resistivity times λ is 28.4 × 10⁻¹⁶ Ω m² in the ab plane and 8.93 along c, with a harmonic mean of 16.4."]}, "run_times": {"this_property": ["r²SCAN single point with band energies, 8 runs (18 atoms, 360 k-points, spin-polarised): from 2.2 min (bands at 48 k-points) to 6.0 min (bands at 320 k-points) on 16 vCPUs (AMD EPYC), summing to 36 min.", "BoltzTraP2, band interpolation and Boltzmann transport, 4 runs (18 atoms, 34 bands): from 6 s (120 irreducible k-points) to 11 s (728 irreducible k-points) on 4 vCPUs (AMD EPYC), summing to 30 s.", "Together these used 9.7 vCPU-hours."]}}